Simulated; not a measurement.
{"formula": "NdPdAs", "space_group": "P6_3/mmc", "property": "electron–phonon coupling and superconductivity", "method": {"name": "Harmonic phonons and their coupling to the electrons by linear response in r²SCAN, without spin–orbit coupling, and then the isotropic Eliashberg equations, with an assumed μ* of 0.13, the conventional value (arXiv:cond-mat/9604124), which we take at the phonons' root mean square energy", "program": "our DFT code", "known_error": "In our tests on 39 superconductors it gave 0.3 to 5.5 times the measured transition temperature, and typically 1.3 times, on 20 its λ was typically 1.5 times the value inferred from experiment, and a few metals that hardly superconduct, or don't, got transitions of up to 12 K, but no crystal in those tests has 4f moments."}, "notes": ["The mesh of phonons stands for a supercell 13 Å wide. The electrons' smearing of 0.4 eV, with which the phonons were calculated, can hide a weak charge-density wave. For the sums over the Fermi surface, the phonons and their coupling were interpolated onto a much denser mesh.", "With an eighth of the points on the mesh for the Fermi surface, λ comes out within 1%. The full mesh's density of states is within 3% of the converged one. The phonons' own mesh wasn't refined. At q = (0.5, 0, 0) and q = (0.5, 0, 0.5) in the reciprocal axes of the cell that is given, where a distortion would double the primitive cell, the phonons are merely interpolated, so an instability there could be missed.", "The 4f moments of Nd, which would break the pairs and could remove any transition, are left out.", "A transition temperature of zero means that none was found down to 0.1 K.", "The remaining notes are on the crystal's structure and ground state.", "Nd is calculated as trivalent, with its 4f electrons held in the core, so their moment and levels are left out. Its PAW file is pslibrary's, regenerated with an added f projector that was set by agreement with VASP."], "values": {"electron_phonon_coupling_lambda": 0.3, "lambda_by_the_element_that_moves": {"Nd": 0.1, "Pd": 0.1, "As": 0.1}, "three_lowest_branches_share_of_lambda_percent": 24, "most_strongly_coupled_share_of_the_zone_that_gives_half_of_lambda_percent": 9, "superconducting_temperature_without_4f_moments_K": 0.0, "superconducting_temperature_at_other_mu_star_without_4f_moments_K": {"0.10": 0, "0.16": 0}, "superconducting_temperature_anisotropic_without_4f_moments_K": 0.0, "sommerfeld_coefficient_with_phonon_enhancement_mJ_per_K2_per_mol_of_formula_units": 2.7, "states_of_both_spins_at_fermi_level_per_eV_per_atom": 0.3, "plasma_energy_eV": 2.0, "root_mean_square_fermi_speed_1e6_m_per_s": 0.33, "coupling_weighted_logarithmic_mean_phonon_energy_meV": 9.5, "coupling_weighted_root_mean_square_phonon_energy_meV": 12, "lambda_times_mean_square_phonon_energy_meV2": 45, "phonon_energy_below_which_half_of_lambda_lies_meV": 10, "highest_phonon_energy_meV": 30}, "structure": {"cell": {"a": 4.353, "c": 7.852}, "sites": [["Nd", "2a", 0, 0, 0], ["Pd", "2c", "1/3", "2/3", 0.25], ["As", "2d", "1/3", "2/3", 0.75]], "relaxed_in": "r²SCAN", "starting_structure": "a calculated one from the Materials Project"}, "ground_state": {"method": "r²SCAN", "program": "our DFT code", "energy_above_hull_meV_per_atom": 0, "magnetic_order_without_4f_moments": "none"}, "run_times": {"this_property": ["Our DFT code, r²SCAN single point, 2 runs (6 atoms): 4 s (81 k-points) and 11 s (1,008 k-points) on 4 vCPUs (Intel Xeon).", "Our DFT code, r²SCAN relaxation (6 atoms, 405 k-points, 2 steps): 10 s on 4 vCPUs (Intel Xeon).", "Our DFT code, r²SCAN DFPT electron–phonon coupling with its ground state, Boltzmann resistivity and Eliashberg equations (6 atoms, 486 k-points, 18-point q-mesh, 9,216-point fine k- and q-mesh): 8.3 min on 60 vCPUs (Intel Xeon).", "Together these used 8.3 vCPU-hours."]}}